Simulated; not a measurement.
{"reaction": "SeClI → SeCl + I", "what": "Loss of I from chloroiodoselenium as a radical, in the gas", "about": "Each species is calculated as one uncharged molecule in vacuum, in its lowest form found, whatever its form in a real solid, liquid or vapour. Molecules are chosen to fill series, and some have never been made.", "series": ["Loss of I from MClI as a radical, in the gas", "Loss of X from SeClX as a radical, in the gas", "Loss of I from SeIZ as a radical, in the gas"], "method": {"program": "The DFT code, in Gaussian basis sets, with all electrons and scalar relativity (X2C).", "structures": "Shapes, conformers and spins were searched with the learned potential OrbMol-v2. The lowest few of each spin were then relaxed in PBE0-D3(BJ), which also gave the harmonic vibrations. That used x2c-TZVPPall on C and H, and the energies' basis on other atoms.", "energies": "Single points on those structures, each with a search for lower electronic states, in x2c-TZVPPall (quadruple zeta from K on) with added diffuse functions, and with no counterpoise correction. Open shells are unrestricted, and so is a singlet where that lowers it. Each species has the spin that is lowest in ωB97M-V, which is the main method. ωB97M(2) is a double hybrid.", "CCSD(T)": "On restricted Hartree–Fock orbitals, in x2c-TZVPPall, plus MP2's change on going to x2c-QZVPPall with added diffuse functions. Hf to Hg instead have cc-pwCVTZ-PP and cc-pwCVQZ-PP, with core potentials. The valence is correlated, with any shells just under it, and the rest is frozen. It isn't extrapolated to a complete basis.", "thermal_terms": "An ideal gas at 1 bar, of rigid rotors with PBE0-D3(BJ)'s unscaled harmonic vibrations. The entropy of modes under about 100 cm⁻¹ is damped by Grimme's formula. Only one conformer counts, so entropies and free energies of floppy molecules are rough. All the methods share these terms, and the spin–orbit shift.", "charges_and_bond_orders": "Intrinsic charges and spin populations come from the DFT code's own form of intrinsic atomic orbitals, and bond orders are Wiberg–Mayer indices in similar orbitals.", "spin_orbit_coupling": "Its shift is that of self-consistent two-component PBE0, in a triple-zeta basis with spin–orbit core potentials on heavy atoms. A light degenerate radical has its first-order lowering instead, and a free F, Cl or Br atom has its hydride's shift plus that lowering (an atom's from the DFT code's built-in PBE atom)."}, "check_against_measurements": "On 36 measured main-group bond enthalpies (nearly all to H, halogens or alkyls, and none of them to Ga or In), ωB97M-V is off by a mean of 10 kJ/mol (3.1%), and passes the marks that were set beforehand. Its changes between like molecules are 18% off, and 40 of the 40 clear ones have the right sign. The other methods' mean errors are PBE0-D3(BJ) 4.7% on 39, r²SCAN-D4 5.4% on 39, ωB97M(2) 3.3%, CCSD(T) 3.3% on 38. Cases that the two ωB97M functionals were probably fitted to don't count for those.", "check_of_the_search": "Of 139 random reactions that were searched again, with 2.5 times the effort and other random starts, 0 of 263 species and 2 of 32 saddles came out over 4 kJ/mol lower. The largest fall in a barrier was 41 kJ/mol (13%). The reaction enthalpies moved by a mean of 0.1 kJ/mol (0.04%). That leaves out 1 whose repeat hadn't ended.", "doubts": ["SeCl has a degenerate ground state, whose spin–orbit lowering (about 10 kJ/mol to first order) is treated only roughly, and may be missed in part or wholly. Every method shares that error."], "products_less_reactants": {"enthalpy_at_298_K_kJ_per_mol": {"ωB97M-V": 141.6, "PBE0-D3(BJ)": 161.7, "r²SCAN-D4": 158.7, "ωB97M(2)": 155.9, "CCSD(T)": 153.1}, "agreement": "The 5 values agree on its sign. They span 20 kJ/mol, or 14% of ωB97M-V's.", "its_parts_kJ_per_mol": {"ωB97M-V electronic energy": 183.9, "spin–orbit shift": -42.1, "PBE0-D3(BJ) zero-point energy": -2.0, "heating to 298 K": 1.8}, "PBE0-D3(BJ)_entropy_at_298_K_J_per_mol_K": 107, "ωB97M-V_Gibbs_energy_at_1_bar_kJ_per_mol": {"298 K": 110, "500 K": 88, "700 K": 66}, "D3(BJ)_dispersion's_part_of_PBE0's_value_kJ_per_mol": 6.8}, "the_broken_bond_in_PBE0-D3(BJ)": {"ligand": "I", "distances_Å": {"Se–I": 2.492}, "bond_order": 1.02, "relaxed_force_constant_N_per_m": 187, "ligand's_intrinsic_charge_e": 0.01, "ligand's_Bader_charge_e": 0.0, "electronic_energy_to_part_the_unrelaxed_fragments_kJ_per_mol": 205, "their_relaxation_afterwards_kJ_per_mol": {"the rest": -1, "the ligand": 0}}, "ceilings_on_the_rate": {"method": "A rough ceiling, as no path was searched: the equilibrium constant, times the rate at which the two products would rejoin if every collision of hard spheres 5 Å across did so, and at most kT/h. A barrier to rejoining, a change of spin or the need to line up makes the real rate lower, perhaps by powers of ten. It's the forward rate alone, in the high-pressure limit, so a small molecule at a reactor's pressure can be far slower, and a surface far faster. The rates aren't checked against measurements, and an error of 10 kJ/mol changes one 8-fold at 300 °C. The methods share their entropies, whose error can be tenfold too, and isn't in the spread.", "200 °C": {"log10_of_the_rate_per_s": {"ωB97M-V": -0.3, "PBE0-D3(BJ)": -2.6, "r²SCAN-D4": -2.2, "ωB97M(2)": -1.9, "CCSD(T)": -1.6}, "spread_across_methods_in_powers_of_ten": 2.2, "in_ωB97M-V": {"set_by": "the products' parting", "ΔH_kJ_per_mol": 142, "log10_of_the_prefactor_of_exp(−ΔH/RT)_per_s": 15.3}}, "300 °C": {"log10_of_the_rate_per_s": {"ωB97M-V": 2.4, "PBE0-D3(BJ)": 0.5, "r²SCAN-D4": 0.8, "ωB97M(2)": 1.1, "CCSD(T)": 1.3}, "spread_across_methods_in_powers_of_ten": 1.8, "in_ωB97M-V": {"set_by": "the products' parting", "ΔH_kJ_per_mol": 142, "log10_of_the_prefactor_of_exp(−ΔH/RT)_per_s": 15.3}}, "400 °C": {"log10_of_the_rate_per_s": {"ωB97M-V": 4.3, "PBE0-D3(BJ)": 2.7, "r²SCAN-D4": 2.9, "ωB97M(2)": 3.2, "CCSD(T)": 3.4}, "spread_across_methods_in_powers_of_ten": 1.6, "in_ωB97M-V": {"set_by": "the products' parting", "ΔH_kJ_per_mol": 142, "log10_of_the_prefactor_of_exp(−ΔH/RT)_per_s": 15.3}}}, "species": [{"species": "SeClI", "name": "chloroiodoselenium", "formula": "ClISe", "spin": "singlet", "starts_relaxed": {"by the learned potential": 8, "by DFT, until clearly higher": 3}, "in_PBE0-D3(BJ)": {"bonds_to_the_centre": [{"ligand": "Cl", "count": 1, "distances_Å": {"Se–Cl": 2.155}, "bond_order": 0.94, "relaxed_force_constant_N_per_m": 247, "ligand's_intrinsic_charge_e": -0.2}, {"ligand": "I", "count": 1, "distances_Å": {"Se–I": 2.492}, "bond_order": 1.02, "relaxed_force_constant_N_per_m": 187, "ligand's_intrinsic_charge_e": 0.01}], "angles_degrees": {"Cl–Se–I": [103]}, "centre's_charge_e": {"intrinsic": 0.19, "Bader": 0.33}, "dipole_moment_D": 0.91, "highest_filled_level_eV": -6.79, "orbital_gap_eV": 3.69, "zero_point_energy_kJ_per_mol": 4.7, "entropy_at_298_K_J_per_mol_K": 319, "strongest_harmonic_infrared_bands_[cm⁻¹,km/mol]": [[258, 7], [415, 34]], "atoms_Å": "Se 0.000 0.000 0.000; Cl 1.134 -1.688 0.715; I -2.302 -0.497 0.817"}}, {"species": "SeCl", "name": "selenium monochloride", "formula": "ClSe", "spin": "doublet", "⟨S²⟩_in_ωB97M-V": 0.753, "starts_relaxed": {"by the learned potential": 8, "by DFT, until clearly higher": 1}, "in_PBE0-D3(BJ)": {"bonds_to_the_centre": [{"ligand": "Cl", "count": 1, "distances_Å": {"Se–Cl": 2.117}, "bond_order": 1.16, "relaxed_force_constant_N_per_m": 298, "ligand's_intrinsic_charge_e": -0.13}], "centre's_charge_e": {"intrinsic": 0.13, "Bader": 0.3}, "centre's_intrinsic_spin_population": 0.89, "dipole_moment_D": 0.67, "highest_filled_level_eV": -6.81, "orbital_gap_eV": 2.36, "zero_point_energy_kJ_per_mol": 2.7, "entropy_at_298_K_J_per_mol_K": 245, "strongest_harmonic_infrared_bands_[cm⁻¹,km/mol]": [[455, 21]], "atoms_Å": "Se 0.000 0.000 0.000; Cl -0.009 -1.930 0.871"}}, {"species": "I", "name": "iodine atom", "formula": "I", "smiles": "[I]", "spin": "doublet", "⟨S²⟩_in_ωB97M-V": 0.753}], "run_times": ["search over shapes, conformers and spins, with the learned potential OrbMol-v2, 2 runs (2 to 3 atoms): 10 to 19 s each on 4 vCPUs (AMD EPYC).", "PBE0-D3(BJ) relaxations and vibrations, in the DFT code, 3 runs (1 to 3 atoms): 6 to 147 s each on 4 vCPUs (AMD EPYC).", "single points in four functionals, with PBE0's charges and bond orders, in the DFT code, 3 runs (1 to 3 atoms): 7 to 96 s each on 4 vCPUs (AMD EPYC).", "PBE0 single points without and with spin–orbit coupling, in the DFT code, 3 runs (1 to 3 atoms): 4 to 16 s each on 4 vCPUs (AMD EPYC).", "CCSD(T) in a triple-zeta basis, and MP2 in a quadruple-zeta one, in the DFT code (3 atoms): 16 s on 8 vCPUs (AMD EPYC).", "CCSD(T) in a triple-zeta basis, and MP2 in a quadruple-zeta one, in the DFT code, 2 runs (1 to 2 atoms): 5 to 16 s each on 4 vCPUs (AMD EPYC).", "PBE0-D3(BJ) single points of the two unrelaxed fragments, in the DFT code (2 atoms): 11 s on 4 vCPUs (AMD EPYC)."]}